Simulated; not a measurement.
{"fragment": "Cl", "formula": "Cl", "covered_by": "(EtCp)*, 5 in the cell, or 3.4 a nm²", "abbreviations": {"EtCp": "ethylcyclopentadienyl, C7H9"}, "face": "CoSi₂(111)", "about": "Part of a network of reactions for the thermal atomic layer deposition of CoSi2 on itself. The slab was cut from the crystal at rev-vdW-DF2's lattice (a = 5.349 Å), and is 10.7 Å thick, with its lowest 50% of atoms held and Si outermost. In rev-vdW-DF2 it had the lowest surface energy of 18 endings of 9 low-index faces that aren't polar, each in its smallest cell, at chemical potentials midway between those of the film's equilibria with its two neighbouring solids. In rev-vdW-DF2's tests of this slab with Cl, CO and an adatom, a finer k-mesh than the energies' moved an energy of adsorption by up to 0.02 eV (1.6%), a wider cell (where the site was the same) by 0.01 eV (1.2%), and more held layers by 0.09 eV (7.5%), where the percentages are of those energies' mean size.", "method": "Plane-wave PAW DFT in our DFT code. rev-vdW-DF2 made the structures and vibrations, from starts that learned potentials proposed, and r²SCAN+rVV10, optB88-vdW and RPBE are single points on those structures. optB88-vdW is close kin to rev-vdW-DF2, so their agreement shows little. RPBE has no dispersion, so it binds large fragments too weakly, to the slab and to each other. A star marks what is adsorbed. Energies are electronic, with no zero-point energy unless they say so. PET-MAD ran with D3 dispersion. The slab is Co48Si96, with its lowest 72 atoms held, in a cell of 1.49 nm² by 30 Å, with a dipole correction. Its k-mesh is 2×2 shifted for structures and 3×3 shifted for energies, which are extrapolated from a Gaussian smearing of 0.2 eV. Each energy had a search for lower electronic states. rev-vdW-DF2's also tested for a magnet, and the other methods have spin only where it found one. In a bond or a structure the slab's atoms are marked (s) and the layer's (l), and z is from the slab's highest atom under the layer alone. Atoms count as bonded within 1.22 times the sum of their covalent radii plus 0.1 Å, and hollows of different stacking aren't told apart. Wavenumbers are with the slab held still, so by the reduced mass the stretch of a bond to one of its atoms is too low, by up to about half where that atom is much the lighter. The layer is held still too, so the stretch of a heavy atom's bond to one of its light atoms can be several times too low. The layer's copies are spectators, and whatever the equation names is added to them. Every structure has that same count, which stay whole on the slab but are arranged anew, and its energy is taken against the layer alone, as its own search arranged it, which needn't be the lowest way. What is added can squeeze the spectators into the rest of a small cell, which can cost more than on a wide face at this coverage. Only a metal atom that is added, bare or in a complex, may bond to spectators, and not if one of its ligands is their like. Any other bond to one counts as another species, and so as another step. Whether such a layer would form, or last at a process's temperature, isn't tested here.", "the_layer_alone_in_rev-vdW-DF2": {"copies_by_their_bonds": {"C to 1 Co and 1 Si (×2); C to 1 Si": 1, "C to 1 Co and 1 Si; C to 1 Si (×2)": 1, "C to 1 Co; C to 1 Co and 1 Si; C to 1 Si": 1, "C to 1 Co; C to 1 Si (×2)": 1, "C to 1 Si": 1}}, "known_errors": ["Against 9 binding energies of H, O and small molecules on Ru, Rh and Ir, derived from measurements, the mean absolute error was 0.33 eV (29% of the mean size) in rev-vdW-DF2, 0.49 (43%) in r²SCAN+rVV10, 0.33 (29%) in optB88-vdW and 0.29 (25%) in RPBE. In rev-vdW-DF2, all of them were too strong. RPBE's error is mostly that of NH₃ and two alkanes, which it binds too weakly or not at all. In rev-vdW-DF2, 7 differences between them of over 0.2 eV (0.61 on average) were 25% off, and 100% had the right sign. So rev-vdW-DF2 missed our pass mark (0.2 eV and 25%, with differences under 50% off and 85% right in sign). Trends between faces are barely tested. No measured case had a halogen, a precursor or a large ligand, or was on Mo or a compound.", "That check is of clean faces. Among spectators only two values were checked, water's binding among O on Ru and CO's barrier to burning among O on Rh (with 0.44 of a layer, against the measured 0.5), and the mean absolute error was 0.18 eV (20% of the mean size) in rev-vdW-DF2, 0.33 (37%) in r²SCAN+rVV10, 0.18 (21%) in optB88-vdW and 0.27 (30%) in RPBE. These are too few for a pass.", "A lower arrangement may exist. A fragment that is no step's reactant has seldom had such a start.", "Of 161 random states and tops on covered faces, a search twice as long from another seed found one lower by over 0.1 eV for 29 (18%), by 1.12 eV at most, and only a higher one for 25. It found one for 1 of the 2 that had none.", "In 14 random cases with no spin in the narrower cells, VASP's r²SCAN+rVV10 gave the saddles' heights over their two ends within 0.008 eV of this program's on average (1.0% of their mean size), and 0.04 eV at worst."], "search": "The learned potential PET-MAD relaxed 68 starts, and then 48 changes to the lowest. Some were set aside, as it bonded to a spectator (1 start); a spectator rose out of contact with the slab (1 start); two spectators came within bonding distance (1 start). Another learned potential relaxed the lowest again. DFT relaxed 4 of the proposed structures.", "reaction": "Cl(g) → Cl*", "its_energy_eV": {"covered": {"rev-vdW-DF2": -2.93, "r²SCAN+rVV10": -3.0, "optB88-vdW": -2.94, "RPBE": -2.05, "range": "0.95 eV, 35% of their mean size (0.07 eV without RPBE)", "signs": "agree"}, "clean": {"rev-vdW-DF2": -3.22, "r²SCAN+rVV10": -3.37, "optB88-vdW": -3.16, "RPBE": -2.75}}, "rise_from_the_clean_face_eV": {"r²SCAN+rVV10": 0.37, "optB88-vdW": 0.22, "RPBE": 0.7, "signs": "agree"}, "in_rev-vdW-DF2": {"bonded": "Cl to 1 Si", "bonded_on_the_clean_face": "Cl to 1 Co and 1 Si", "bonds_to_the_slab_Å": {"Cl1–Si(s)": [2.18]}, "bader_charge_e": -0.72, "work_function_eV": {"the_layer_alone": 3.86, "with_it": 3.93}, "to_the_nearest_spectators_Å": ["Cl1–H(l) 2.60", "Cl1–H(l) 2.60", "Cl1–H(l) 2.88"], "structure_Å": "Cl1 0.00 0.00 1.95; Si(s) 0.07 -0.39 -0.19; H(l) 1.00 2.37 1.59; H(l) 1.66 -2.00 1.99; H(l) -2.40 1.49 2.52"}, "notes": ["Some of the clean face's values are from a cell of another width."], "run_times": ["a search for a fragment's layers with the learned potential PET-MAD (272 atoms): 11,290 s on 16 vCPUs (AMD EPYC).", "anneals by molecular dynamics, and relaxations with a learned potential, and not DFT (224 atoms): 123 s on one shared H100.", "relaxations with a learned potential, and not DFT, 2 runs (224 to 225 atoms): 2 s each on one shared H100.", "rev-vdW-DF2 relaxation of a slab in our DFT code, 9 runs (224 to 225 atoms): 313 to 843 s each on 16 vCPUs (AMD EPYC, Intel Xeon).", "rev-vdW-DF2 single point on a slab in our DFT code, with a search for lower electronic states, 5 runs (224 to 225 atoms): 294 to 541 s each on 32 vCPUs (AMD EPYC, Intel Xeon).", "a search for a fragment's poses with the learned potential PET-MAD (145 atoms): 85 s on 16 vCPUs (AMD EPYC).", "a search for a fragment's poses among spectators with the learned potential PET-MAD (225 atoms): 2,685 s on 16 vCPUs (Intel Xeon).", "r²SCAN+rVV10 single point on a slab in our DFT code, with a search for lower electronic states, 3 runs (224 to 225 atoms): 223 to 670 s each on 32 vCPUs (AMD EPYC, Intel Xeon).", "optB88-vdW single point on a slab in our DFT code, with a search for lower electronic states, 3 runs (224 to 225 atoms): 61 to 85 s each on 32 vCPUs (AMD EPYC, Intel Xeon).", "RPBE single point on a slab in our DFT code, with a search for lower electronic states, 3 runs (224 to 225 atoms): 40 to 74 s each on 32 vCPUs (AMD EPYC, Intel Xeon).", "rev-vdW-DF2 single point on a slab in our DFT code, with a search for lower electronic states, 2 runs (224 atoms): 72 to 77 s each on 16 vCPUs (AMD EPYC, Intel Xeon).", "rev-vdW-DF2 force constants of an adsorbate by finite differences in our DFT code (225 atoms): 479 s on 16 vCPUs (Intel Xeon)."]}